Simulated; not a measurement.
{"formula": "NaTl2CeBr6", "space_group": "P2_1/c", "property": "magnetic ordering temperature, exchange couplings and magnons", "method": {"name": "r²SCAN+U (U = 1 eV on Ce) fit to collinear orders' energies, with a classical Monte Carlo", "program": "The DFT code and UppASD 6.0.2", "known_error": "Our tests had too few crystals with such spins to give its error."}, "notes": ["These values belong to the calculated collinear order, which may well not be the real one, and another order would have others.", "The couplings are from the energies of collinear orders, with the relaxed crystal held. 13 runs were made, in cells of up to 40 atoms. The k-meshes have 8 to 18 points.", "The remaining notes are on the crystal's structure and ground state.", "In our tests on UO₂, CeO₂ and CeF₃, the gap in r²SCAN+U was about 1 to 3 eV too narrow (against the measured gaps in Chen and Kaltsoyannis, J. Phys. Chem. C 126, 11426, 2022; Lukens et al., Chemical Science, 2023; and Itoh et al., Journal of Luminescence, 2009).", "r²SCAN+U can choose the wrong magnetic order, or give one to a crystal that really has none."], "caution": "Some of these results are doubtful; see the notes after them.", "structure": {"cell": {"a": 7.61, "b": 8.217, "c": 13.306, "beta": 123.48}, "sites": [["Na", "2a", 0, 0, 0], ["Tl", "4e", 0.2135, 0.0855, 0.7452], ["Ce", "2d", 0.5, 0, 0.5], ["Br", "4e", 0.1328, 0.1878, 0.4475], ["Br", "4e", 0.2617, 0.6974, 0.4432], ["Br", "4e", 0.3663, 0.0304, 0.2491]], "relaxed_in": "r²SCAN+U (U = 1 eV on Ce)", "starting_structure": "a calculated one from the Alexandria database"}, "values": {"curie_temperature_K": null}, "ground_state": {"method": "r²SCAN+U", "program": "dft", "energy_above_hull_meV_per_atom": 23, "magnetic_order": "ferromagnetic", "kind_of_order_is_decided_in_this_method": false}, "notes_on_the_results": {"notes": ["The fit is too poor for any of the figures below to be given as a value. Such a misfit comes from couplings of more than two spins, from orbitals that are filled differently in different orders, or from longer couplings than could be fitted.", "They are fitted to E = −Σ J e·e over pairs of unit vectors, so a positive J favours parallel spins. There are 4 couplings, out to 8.2 Å, which take in those of longer bonds. The fit misses the energies by 0.00 meV per spin, where those energies span 0.01 meV per spin. The spins are Ce 1.0 μB, by the orders' net moments. Spin–orbit coupling is left out, and the functional describes the f moments of Ce badly, so what follows may be far from the truth.", "No coupling reaches 0.01 meV, so its spins are as good as free, and there are no values.", "The remaining notes are on the crystal's structure and ground state.", "The magnetic order is undecided, since the lowest states are too close to rank with confidence. The spins lie 7.6 Å or more apart and hardly couple, so they would be paramagnetic at all but the lowest temperatures."]}, "run_times": {"this_property": ["r²SCAN+U single point, 13 runs (spin-polarised): from 41 s (20 atoms, 18 k-points) to 3.0 min (40 atoms, 8 k-points) on 16 vCPUs, summing to 20 min."]}}